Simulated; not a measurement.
{"material": "amorphous Si oxynitride with 18% N", "nominal_atomic_percent": {"N": 11.65, "O": 53.07, "Si": 35.28}, "how_its_cells_were_made": "The learned potential PET-MAD-S 1.6 cooled 6 melts of about 102 atoms (starting temperature 3800 to 4500 K) at 84 to 99 K/ps, with its pressure corrected to DFT's, to 45% of their starting temperature, and then to 300 K in a few ps. VASP, in r²SCAN+rVV10 without spin, then relaxed each glass's atoms and volume at 0 K. Springs kept the hot anions from pairing. So fast a quench leaves more disorder than a real glass has, and the composition may really crystallise or unmix.", "cell": "Number 1 of 6. One cell's values scatter about the glass's.", "atoms_in_the_cell": {"N": 12, "O": 54, "Si": 36}, "structure": {"method": "A learned potential's quench, last relaxed in r²SCAN+rVV10 by our DFT code.", "cubic_cell_side_angstrom": 11.083, "positions_angstrom": {"N": [[9.76, 4.24, 1.09], [7.64, 6.1, 4.88], [4.63, 6.78, 4.7], [3.05, 4.26, 4.24], [3.75, 10.27, 9.47], [5.56, 5.19, 3.08], [0.25, 10.06, 5.02], [8.22, 1.02, 8.16], [4.37, 8.75, 6.88], [8.66, 4.74, 10.04], [7.9, 9.89, 9.2], [4.55, 1.81, 5.07]], "O": [[8.32, 3.75, 7.56], [4.14, 6.38, 8.77], [1.26, 1.87, 8.69], [6.32, 5.01, 8.86], [9.52, 7.78, 5.77], [7.25, 2.01, 5.95], [2.13, 9.77, 0.55], [2.36, 2.3, 2.39], [2.53, 8.58, 4.89], [9.31, 3.81, 4.67], [6.65, 2.73, 3.58], [10.81, 9.26, 0.15], [6.63, 7.75, 2.98], [5.32, 10.28, 4.88], [6.41, 7.55, 9.44], [0.68, 0.73, 0.02], [5.05, 5.82, 0.03], [8.2, 6.34, 7.59], [0.2, 10.59, 2.33], [9.4, 10.01, 6.91], [10.03, 5.88, 3.28], [7.6, 6.35, 0.88], [6.96, 8.41, 6.16], [3.35, 6.33, 2.28], [4.77, 3.07, 1.89], [5.99, 10.7, 7.41], [2.77, 3.14, 6.78], [10.96, 6.68, 0.94], [10.62, 11.0, 8.96], [3.75, 1.25, 0.25], [1.06, 4.61, 2.36], [0.75, 2.98, 4.48], [3.89, 1.63, 8.62], [2.42, 5.66, 0.06], [5.95, 0.72, 9.85], [2.7, 0.04, 4.61], [0.44, 4.2, 10.22], [6.88, 3.71, 0.82], [9.93, 2.04, 6.32], [3.77, 7.94, 0.16], [6.95, 8.82, 0.5], [2.49, 8.37, 8.91], [10.0, 2.29, 10.0], [2.65, 6.78, 6.64], [5.31, 3.95, 5.78], [1.45, 6.0, 8.76], [7.87, 4.67, 2.66], [9.06, 8.23, 1.85], [4.36, 0.52, 2.68], [2.85, 3.85, 9.32], [2.15, 10.22, 7.02], [10.07, 1.3, 3.79], [9.04, 7.76, 10.3], [9.12, 9.97, 4.16]], "Si": [[6.07, 2.64, 5.07], [6.89, 0.11, 8.69], [10.3, 2.54, 4.81], [0.12, 1.26, 9.68], [4.27, 0.34, 4.3], [3.03, 9.11, 10.49], [5.52, 6.19, 9.59], [3.69, 6.4, 0.71], [9.99, 7.93, 0.54], [9.83, 9.35, 5.52], [5.78, 9.55, 6.29], [9.18, 10.69, 8.33], [7.51, 7.79, 1.63], [10.47, 10.82, 3.71], [3.79, 3.31, 5.51], [3.62, 7.69, 5.69], [1.79, 4.9, 9.91], [8.11, 4.79, 0.76], [4.33, 0.77, 9.91], [8.74, 5.12, 3.92], [9.99, 3.83, 10.53], [6.24, 3.78, 2.35], [10.76, 5.34, 1.91], [0.65, 10.4, 0.8], [1.88, 9.99, 5.38], [3.83, 1.8, 1.8], [1.77, 3.52, 3.32], [8.45, 2.24, 7.01], [8.07, 7.14, 6.18], [4.0, 5.55, 3.57], [3.31, 9.59, 7.94], [2.71, 6.8, 8.23], [7.58, 8.49, 10.1], [6.22, 6.49, 3.96], [7.92, 4.98, 8.53], [2.65, 2.61, 8.31]]}}, "density": {"method": "The volume that VASP's r²SCAN+rVV10 gave after the learned potential's quench.", "known_error": "It was 4% from the measured density (root mean square) in 45 oxide glasses and dense films.", "g_per_cm3": 2.49}, "thermal_conductivity": {"method": "Calculated by the harmonic theory of Allen and Feldman, in r²SCAN+rVV10 without spin, by our plane-wave PAW DFT code. That relaxed the cell's atoms again at its volume, to 0.003 eV/Å, and found its force constants by perturbation theory, at 500 eV and Γ. They were interpolated to 4×4×4 wavevectors, with the long-ranged forces of the Born charges. A mode's diffusivity sums its couplings to the others by the heat flux, and we gave that sum's delta function a Gaussian's standard deviation of 1.6 meV, which is four spacings of the lower half of the modes. The modes have Bose–Einstein statistics, and the structure is frozen at every temperature. Anharmonicity, the long free paths of sound waves, any electrons' heat and a film's interfaces are left out.", "known_error": "It usually reads low, and it failed its check on films. For about 55 bulk oxide glasses at room temperature, it gave a median 0.8 of the measured value, and 0.65 to 1.1 for eight in ten. About a quarter of those were measured as diffusivities, which we multiplied by our own heat capacities. For 19 oxide and nitride films the median was 0.8 too, but that range was 0.5 to 1.6, and it predicted the changes between one laboratory's films no better than assuming none. In–Zn and In–Ga–Zn oxides read 0.45 to 0.75, and no oxide of Hf or Zr could be checked. Other temperatures are nearly unchecked, and the cold values can be much lower still, as Si₃N₄'s was at 100 K.", "at_300_k_w_per_m_k": 1.03, "along_x_y_and_z_at_300_k_w_per_m_k": [1.03, 1.01, 1.05], "by_temperature_w_per_m_k": {"100 K": 0.456, "150 K": 0.674, "200 K": 0.83, "250 K": 0.944, "300 K": 1.03, "400 K": 1.15, "500 K": 1.22, "600 K": 1.27}}, "dielectric_response": {"method": "Perturbation theory in r²SCAN+rVV10 by our DFT code, on a shifted 2×2×2 mesh, with the ions' part from the harmonic modes at Γ. One soft mode can dominate that part in a cell.", "known_error": "These weren't themselves checked against measurements. In 356 oxide cells both constants were a median 2% above those of a method in VASP, whose static constant erred by about 25% against measured oxides. That one was 1.6 to 1.8 times too high for five of nine films with much La or Zr, and only 0.4 to 0.6 of the four highest measured constants, those of Nb₂O₅, SrTa₂O₆, LaLuO₃ and a bismuth borate.", "electronic_dielectric_constant": 2.49, "static_dielectric_constant": 4.76, "mean_born_charges_e": {"N": -2.02, "O": -1.7, "Si": 3.22}}, "run_times": ["r²SCAN+rVV10 relaxation, perturbation theory with a field and Allen–Feldman sums in our DFT code (102 atoms): 384 s on 16 vCPUs (AMD EPYC)."]}